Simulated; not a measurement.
{"formula": "BiCoF5", "space_group": "C2/c", "property": "magnetic ground state among collinear orders", "method": {"name": "r²SCAN+U (U = 2.3 eV on Co)", "program": "dft", "known_error": "On oxides and halides with a U in our tests, it told rightly whether a magnet has a net moment or is an antiferromagnet in 158 of 184, missed measured ordered moments by 0.3 μB on average, and gave an order to 10 of 11 that really have none. Its competing phases and elements may have used one too. Put on one zero, their energies agreed within 0.13 meV per atom in nine of ten, but about one magnetic run in fifty ended in another state."}, "notes": ["The moments are spins alone, and a site's is that within a sphere whose radius is about 0.4 of its atom's shortest bond.", "The values with spin–orbit coupling rest on a further run, with no atom moved and the spins started along c. All the others leave it out.", "In our tests on five chlorides and bromides, the gap in r²SCAN with a U was up to 1.5 eV too narrow. We have tested no fluoride, whose gap may be several eV too narrow.", "With spin–orbit coupling a gap in r²SCAN+U is usually too narrow, so it needn't be nearer the real one than the gap without."], "caution": "Some of these results are doubtful; see the notes after them.", "structure": {"cell": {"a": 9.206, "b": 6.757, "c": 7.74, "beta": 114.67}, "sites": [["Bi", "4e", 0, 0.4462, 0.25], ["Co", "4a", 0, 0, 0], ["F", "4e", 0, 0.0985, 0.25], ["F", "8f", 0.0083, 0.307, 0.9645], ["F", "8f", 0.2361, 0.0186, 0.6228]], "relaxed_in": "r²SCAN+U (U = 2.3 eV on Co)", "starting_structure": "a calculated one from the Alexandria database"}, "values": {"magnetic_order": "antiferromagnetic", "kind_of_order_is_decided_in_this_method": true, "net_moment_μB_per_formula_unit": 0.0, "site_moments_μB": {"Co": [2.62, -2.62]}, "with_spin_orbit": {"sizes_of_spin_moments_μB": {"Co": 2.61}}, "without_it_on_the_same_k_points": {"sizes_of_spin_moments_μB": {"Co": 2.62}}, "list_of_orders": [{"order": "the ground state's order (spins opposed in all of the Co–Co pairs at 3.87 Å, half at 5.71 Å and none at 6.76 Å)", "energy_meV_per_magnetic_atom": -9.5}, {"order": "spins opposed in all of the Co–Co pairs at 3.87 Å, half at 5.71 Å and all at 6.76 Å", "energy_meV_per_magnetic_atom": -9.1}, {"order": "spins opposed in half of the Co–Co pairs at 3.87 Å, 1/4 at 5.71 Å and none at 6.76 Å", "energy_meV_per_magnetic_atom": -4.8}, {"order": "spins opposed in half of the Co–Co pairs at 3.87 Å, 3/4 at 5.71 Å and none at 6.76 Å", "energy_meV_per_magnetic_atom": -4.7}, {"order": "parallel spins", "energy_meV_per_magnetic_atom": 0}]}, "ground_state": {"method": "r²SCAN+U", "program": "dft", "energy_above_hull_meV_per_atom": 65}, "notes_on_the_results": {"notes": ["By their coarse meshes of k-points, the list's energies can be several meV off.", "Spins are opposed in all of the Co–Co pairs at 3.87 Å. The spins form alternating (001) layers, 3.5 Å apart. The pairs that F bridges at over 140° are Co–F–Co at 3.87 Å (142°), all opposed.", "This is the lowest state found from nine collinear starts. The list's distances and energies, per Co, are from rougher runs with fewer k-points, on the structure relaxed from parallel spins. With the full k-points, and relaxed only where that promised a gain, this state lies 9.5 meV per Co below parallel spins. Relaxing this order promised next to no gain, so its structure is the one to which the parallel start relaxed. The list leaves out further states, from −1.6 up.", "The electrons with a U may settle in several states, and this is the lowest that a search found in this cell."]}}